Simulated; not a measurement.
{"pair": "Sc–Fe", "atomic_numbers": [21, 26], "series": ["Short-range repulsion between Sc and another atom", "Short-range repulsion between Fe and another atom"], "about": "The energy of two neutral atoms as they're pushed together, over that of the separate atoms in the same method. It sets how an ion scatters and slows in plasma etching, sputtering and implantation. Each value is that of the lowest electronic state found with the nuclei at rest. A real collision can be too fast to stay in that state, and can eject electrons, and in a solid the neighbours change the last few eV.", "method": "All-electron calculations in PySCF, spin-unrestricted, with scalar relativity (spin-free X2C), Gaussian nuclei, density fitting and no spin–orbit coupling. The basis is Dyall's uncontracted all-electron triple-zeta one, to which we added even-tempered diffuse functions, and d and f functions in its gaps. It has no counterpoise correction. Of the functionals, r²SCAN is the main one, and only ωB97M-V has a term for dispersion.", "search": "At each distance r²SCAN searched the spins and the numbers of filled σ, π, δ and φ orbitals, in the like double-zeta basis, with real orbitals and the symmetry C2v. It moved one electron at a time, tried the neighbouring distances' configurations and orbitals, and tried opposite spins on the two atoms. The other methods ranked up to twelve of its configurations within 2 eV of its lowest, in that basis. Its own lowest few and each of theirs were then run in the triple-zeta basis, where each method gives its lowest. They all start from r²SCAN's orbitals, so they can miss a state that it puts higher or lacks, as where Hartree–Fock would part the two spins further, or slide into another of the same symmetry. No solution's stability was tested, so one may be a saddle point, and too high. For each free atom, up to eight within 2 eV were run in every method. A d-block atom was also run from every high-spin filling of its s and d orbitals, and of their hybrids. Under about 100 eV, Hartree–Fock then made a like search of its own for the pair, and gives the lower of its two results. MP2 and CCSD(T) weren't run on that search's states.", "correlated_methods": "CCSD(T) is unrestricted MP2 in the triple-zeta basis, plus the difference between CCSD(T) and MP2 in the double-zeta one, without its highest empty orbitals. For the pair it's the lowest over the configurations that are lowest in r²SCAN, ωB97M-V or MP2. A run with an amplitude over 0.6 has broken down, and isn't counted, for the pair or for an atom. CCSD(T) also needs the same Hartree–Fock determinant in both bases. So under 100 eV it isn't given where a jump in the difference between their MP2 correlation energies suggests otherwise, as at about 0.2% of points. MP2 and CCSD(T) correlate the outer 27 of the 47 electrons, and are given only at distances where a gap still lies between those and the rest. In MP2 tests of four heavy pairs that freeze shallow shells, that raised the repulsion by up to 4% at 20 to 110 eV, and by up to 16% at a few eV.", "formulas": "ZBL, Kr–C and Molière aren't calculations of this pair. They're the general screened Coulomb formulas that simulators of sputtering and implantation use, with the last two on Firsov's screening length, as in SDTrimSP's manual (Mutzke et al., report IPP 2019-02).", "numerical_checks": "A sample of 89 pairs was searched again, about twice as widely. Atoms with open d shells are the hardest to search, and there is one such atom in 39 of those pairs, and two in 14. Of the sample's 1845 distances, the second search was over 0.05 eV lower at 5 (at worst by 0.08 eV, for Mg–La at 2.2 Å, or 4% of its energy of 2.11 eV), and the first at 4 (at worst by 0.12 eV, for Br–Zr at 2 Å, or 7.1% of its energy of -1.67 eV). At 24 test geometries of 12 pairs, a much finer grid, exact integrals on the same density, and dropping fewer nearly dependent functions each moved r²SCAN's repulsion by at most 0.004 eV, and at most 0.7%.", "lab_check": "This sort of pair hasn't been checked against measurements, which we have only for pairs of noble gases. Pairs of noble gases missed our check against 26 curves of 14 pairs, which were fitted to the scattering of fast beams between 1954 and 1974, and mostly come from one review (Leonas, Sov. Phys. Usp. 15, 266 (1973)). At the middles of those curves, from 0.4 to 78 eV, r²SCAN's closest approach is off by a mean 5.4% (the mark was 5%, the signed mean is +3.7% and the worst 13%), CCSD(T)'s by 5.4% and the ZBL formula's by 9.7%. In its changes between pairs, of a mean 0.61 Å, r²SCAN is off by 21% (the mark was a third), with the right sign in 219 of the 222 over 0.1 Å.", "doubts": ["Some of these results are doubtful; see the notes after them."], "free_atoms_in_r²SCAN": {"Sc": {"spin": 1, "highest_filled_level_eV": -3.69}, "Fe": {"spin": 4, "highest_filled_level_eV": -4.53}}, "energies_eV": [{"distance_Å": 0.2, "r²SCAN": 10225.3, "LDA": 10205.6, "PBE0": 10221.9, "ωB97M-V": 10227.2, "Hartree–Fock": 10235.5, "ZBL": 10021.7, "Kr–C": 10116.1, "Molière": 9800.1}, {"distance_Å": 0.25, "r²SCAN": 6319.7, "LDA": 6302.6, "PBE0": 6317.0, "ωB97M-V": 6321.1, "Hartree–Fock": 6330.0, "MP2": 6325.7, "CCSD(T)": 6326.6, "ZBL": 6209.6, "Kr–C": 6345.2, "Molière": 6262.8}, {"distance_Å": 0.3, "r²SCAN": 4052.5, "LDA": 4038.5, "PBE0": 4050.2, "ωB97M-V": 4053.8, "Hartree–Fock": 4059.3, "MP2": 4055.9, "CCSD(T)": 4056.9, "ZBL": 4070.3, "Kr–C": 4210.5, "Molière": 4272.2}, {"distance_Å": 0.35, "r²SCAN": 2712.3, "LDA": 2700.5, "PBE0": 2710.6, "ωB97M-V": 2713.7, "Hartree–Fock": 2717.7, "MP2": 2714.9, "CCSD(T)": 2715.8, "ZBL": 2781.6, "Kr–C": 2907.3, "Molière": 3051.1}, {"distance_Å": 0.4, "r²SCAN": 1896.4, "LDA": 1886.3, "PBE0": 1895.2, "ωB97M-V": 1898.3, "Hartree–Fock": 1901.4, "MP2": 1898.7, "CCSD(T)": 1899.9, "ZBL": 1963.9, "Kr–C": 2068.7, "Molière": 2252.0}, {"distance_Å": 0.45, "r²SCAN": 1379.3, "LDA": 1370.9, "PBE0": 1378.7, "ωB97M-V": 1381.4, "Hartree–Fock": 1384.7, "MP2": 1381.6, "CCSD(T)": 1383.0, "ZBL": 1423.5, "Kr–C": 1507.6, "Molière": 1702.9}, {"distance_Å": 0.5, "r²SCAN": 1022.3, "LDA": 1014.8, "PBE0": 1022.1, "ωB97M-V": 1024.2, "Hartree–Fock": 1029.5, "MP2": 1024.4, "CCSD(T)": 1026.0, "ZBL": 1054.3, "Kr–C": 1120.6, "Molière": 1311.1}, {"distance_Å": 0.6, "r²SCAN": 529.1, "LDA": 523.2, "PBE0": 529.2, "ωB97M-V": 530.8, "Hartree–Fock": 536.3, "MP2": 529.0, "CCSD(T)": 531.6, "ZBL": 608.8, "Kr–C": 649.4, "Molière": 807.5}, {"distance_Å": 0.7, "r²SCAN": 280.8, "LDA": 276.0, "PBE0": 281.2, "ωB97M-V": 282.6, "Hartree–Fock": 288.7, "MP2": 280.1, "CCSD(T)": 283.1, "ZBL": 370.2, "Kr–C": 395.7, "Molière": 514.9}, {"distance_Å": 0.8, "r²SCAN": 155.7, "LDA": 151.5, "PBE0": 156.2, "ωB97M-V": 157.4, "Hartree–Fock": 164.0, "MP2": 154.3, "CCSD(T)": 157.8, "ZBL": 234.0, "Kr–C": 250.6, "Molière": 336.2}, {"distance_Å": 0.9, "r²SCAN": 89.2, "LDA": 85.41, "PBE0": 89.9, "ωB97M-V": 91.02, "Hartree–Fock": 98.47, "MP2": 87.19, "CCSD(T)": 91.37, "ZBL": 152.4, "Kr–C": 163.5, "Molière": 223.2}, {"distance_Å": 1.0, "r²SCAN": 51.45, "LDA": 47.84, "PBE0": 52.34, "ωB97M-V": 53.37, "Hartree–Fock": 61.82, "MP2": 48.54, "CCSD(T)": 53.67, "ZBL": 101.6, "Kr–C": 109.1, "Molière": 150.1}, {"distance_Å": 1.1, "r²SCAN": 28.68, "LDA": 25.16, "PBE0": 29.75, "ωB97M-V": 30.71, "Hartree–Fock": 39.98, "MP2": 24.7, "CCSD(T)": 30.87, "ZBL": 69.16, "Kr–C": 74.19, "Molière": 102.0}, {"distance_Å": 1.2, "r²SCAN": 14.78, "LDA": 11.33, "PBE0": 16.01, "ωB97M-V": 16.91, "Hartree–Fock": 26.78, "MP2": 9.723, "CCSD(T)": 16.88, "ZBL": 47.91, "Kr–C": 51.15, "Molière": 69.91}, {"distance_Å": 1.3, "r²SCAN": 6.592, "LDA": 3.202, "PBE0": 7.97, "ωB97M-V": 8.835, "Hartree–Fock": 18.62, "MP2": 0.829, "CCSD(T)": 8.621, "ZBL": 33.71, "Kr–C": 35.67, "Molière": 48.24}, {"distance_Å": 1.4, "r²SCAN": 2.088, "LDA": -1.237, "PBE0": 3.596, "ωB97M-V": 4.448, "Hartree–Fock": 13.39, "MP2": -2.434, "ZBL": 24.07, "Kr–C": 25.1, "Molière": 33.49}, {"distance_Å": 1.5, "r²SCAN": -0.125, "LDA": -3.39, "PBE0": 1.487, "ωB97M-V": 2.339, "Hartree–Fock": 10.21, "MP2": 0.531, "CCSD(T)": 2.142, "ZBL": 17.41, "Kr–C": 17.8, "Molière": 23.37}, {"distance_Å": 1.6, "r²SCAN": -1.319, "LDA": -4.189, "PBE0": 0.137, "ωB97M-V": 0.932, "Hartree–Fock": 7.996, "MP2": -4.253, "CCSD(T)": 0.648, "ZBL": 12.75, "Kr–C": 12.69, "Molière": 16.38}, {"distance_Å": 1.8, "r²SCAN": -2.214, "LDA": -4.743, "PBE0": -0.715, "ωB97M-V": 0.088, "Hartree–Fock": 5.022, "MP2": 2.223, "ZBL": 7.069, "Kr–C": 6.55, "Molière": 8.137}], "closest_approach": {"about": "The turning point of a head-on collision with that energy in the centre-of-mass frame, by interpolating each method's energies.", "values": [{"energy_eV": 1, "distance_Å": {"r²SCAN": 1.441, "LDA": 1.341, "PBE0": 1.529, "ωB97M-V": 1.593, "CCSD(T)": 1.556, "ZBL": 2.565, "Kr–C": 2.39, "Molière": 2.419}, "formulas'_errors_in_%_of_r²SCAN's_distance": {"ZBL": 78.0, "Kr–C": 65.9, "Molière": 67.9}, "of_the_methods_but_Hartree–Fock": {"spread_in_%_of_r²SCAN's_distance": 17.4, "against_ZBL": "all stop the atoms closer together"}}, {"energy_eV": 3, "distance_Å": {"r²SCAN": 1.373, "LDA": 1.303, "PBE0": 1.423, "ωB97M-V": 1.464, "MP2": 1.266, "CCSD(T)": 1.459, "ZBL": 2.116, "Kr–C": 2.042, "Molière": 2.091}, "formulas'_errors_in_%_of_r²SCAN's_distance": {"ZBL": 54.1, "Kr–C": 48.7, "Molière": 52.3}, "of_the_methods_but_Hartree–Fock": {"spread_in_%_of_r²SCAN's_distance": 14.4, "against_ZBL": "all stop the atoms closer together"}}, {"energy_eV": 10, "distance_Å": {"r²SCAN": 1.251, "LDA": 1.213, "PBE0": 1.269, "ωB97M-V": 1.281, "Hartree–Fock": 1.508, "MP2": 1.198, "CCSD(T)": 1.278, "ZBL": 1.681, "Kr–C": 1.671, "Molière": 1.741}, "formulas'_errors_in_%_of_r²SCAN's_distance": {"ZBL": 34.3, "Kr–C": 33.6, "Molière": 39.1}, "of_the_methods_but_Hartree–Fock": {"spread_in_%_of_r²SCAN's_distance": 6.7, "against_ZBL": "all stop the atoms closer together"}}, {"energy_eV": 30, "distance_Å": {"r²SCAN": 1.093, "LDA": 1.074, "PBE0": 1.099, "ωB97M-V": 1.104, "Hartree–Fock": 1.171, "MP2": 1.073, "CCSD(T)": 1.105, "ZBL": 1.334, "Kr–C": 1.349, "Molière": 1.43}, "formulas'_errors_in_%_of_r²SCAN's_distance": {"ZBL": 22.1, "Kr–C": 23.5, "Molière": 30.9}, "of_the_methods_but_Hartree–Fock": {"spread_in_%_of_r²SCAN's_distance": 2.9, "against_ZBL": "all stop the atoms closer together"}}, {"energy_eV": 100, "distance_Å": {"r²SCAN": 0.879, "LDA": 0.872, "PBE0": 0.88, "ωB97M-V": 0.883, "Hartree–Fock": 0.897, "MP2": 0.876, "CCSD(T)": 0.883, "ZBL": 1.004, "Kr–C": 1.022, "Molière": 1.105}, "formulas'_errors_in_%_of_r²SCAN's_distance": {"ZBL": 14.2, "Kr–C": 16.3, "Molière": 25.7}, "of_the_methods_but_Hartree–Fock": {"spread_in_%_of_r²SCAN's_distance": 1.2, "against_ZBL": "all stop the atoms closer together"}}, {"energy_eV": 300, "distance_Å": {"r²SCAN": 0.689, "LDA": 0.687, "PBE0": 0.689, "ωB97M-V": 0.69, "Hartree–Fock": 0.694, "MP2": 0.689, "CCSD(T)": 0.69, "ZBL": 0.745, "Kr–C": 0.76, "Molière": 0.827}, "formulas'_errors_in_%_of_r²SCAN's_distance": {"ZBL": 8.1, "Kr–C": 10.2, "Molière": 20.1}, "of_the_methods_but_Hartree–Fock": {"spread_in_%_of_r²SCAN's_distance": 0.6, "against_ZBL": "all stop the atoms closer together"}}, {"energy_eV": 1000, "distance_Å": {"r²SCAN": 0.503, "LDA": 0.502, "PBE0": 0.503, "ωB97M-V": 0.504, "Hartree–Fock": 0.505, "MP2": 0.504, "CCSD(T)": 0.504, "ZBL": 0.509, "Kr–C": 0.52, "Molière": 0.555}, "formulas'_errors_in_%_of_r²SCAN's_distance": {"ZBL": 1.1, "Kr–C": 3.3, "Molière": 10.2}, "of_the_methods_but_Hartree–Fock": {"spread_in_%_of_r²SCAN's_distance": 0.3, "against_ZBL": "all stop the atoms closer together"}}, {"energy_eV": 3000, "distance_Å": {"r²SCAN": 0.3369, "LDA": 0.3364, "PBE0": 0.3368, "ωB97M-V": 0.337, "Hartree–Fock": 0.3371, "MP2": 0.337, "CCSD(T)": 0.3371, "ZBL": 0.3397, "Kr–C": 0.3456, "Molière": 0.3527}, "formulas'_errors_in_%_of_r²SCAN's_distance": {"ZBL": 0.8, "Kr–C": 2.6, "Molière": 4.7}, "of_the_methods_but_Hartree–Fock": {"spread_in_%_of_r²SCAN's_distance": 0.2, "against_ZBL": "all stop the atoms closer together"}}]}, "momentum_transfer_cross_section": {"about": "The classical scattering integral of 1 − cos θ over the impact area, at that energy in the centre-of-mass frame, by our own quadrature. A calculated curve counts only where it's positive, so the pair's attraction is left out. The nuclear stopping is the energy that the moving atom loses to one at rest, integrated over the impact area, and so is that area times half its loss in a head-on collision. It's for the elements' mean masses, and leaves out electronic stopping.", "values": [{"energy_eV": 100, "area_Å²": {"r²SCAN": 2.82, "LDA": 2.78, "PBE0": 2.83, "ωB97M-V": 2.84, "CCSD(T)": 2.84, "ZBL": 3.78, "Kr–C": 3.92, "Molière": 4.52}, "formulas'_errors_in_%_of_r²SCAN's_area": {"ZBL": 33.9, "Kr–C": 38.7, "Molière": 60.1}, "nuclear_stopping": {"Sc on Fe": {"energy_in_the_laboratory_eV": 181, "eV_Å²": {"r²SCAN": 252.0, "ZBL": 337.0}}, "Fe on Sc": {"energy_in_the_laboratory_eV": 224, "eV_Å²": {"r²SCAN": 313.0, "ZBL": 419.0}}}}, {"energy_eV": 300, "area_Å²": {"r²SCAN": 1.77, "LDA": 1.76, "PBE0": 1.77, "ωB97M-V": 1.78, "CCSD(T)": 1.78, "ZBL": 2.15, "Kr–C": 2.24, "Molière": 2.65}, "formulas'_errors_in_%_of_r²SCAN's_area": {"ZBL": 21.3, "Kr–C": 26.3, "Molière": 49.5}, "nuclear_stopping": {"Sc on Fe": {"energy_in_the_laboratory_eV": 542, "eV_Å²": {"r²SCAN": 475.0, "ZBL": 576.0}}, "Fe on Sc": {"energy_in_the_laboratory_eV": 673, "eV_Å²": {"r²SCAN": 590.0, "ZBL": 716.0}}}}, {"energy_eV": 1000, "area_Å²": {"r²SCAN": 0.984, "LDA": 0.98, "PBE0": 0.984, "ωB97M-V": 0.985, "CCSD(T)": 0.986, "ZBL": 1.05, "Kr–C": 1.1, "Molière": 1.28}, "formulas'_errors_in_%_of_r²SCAN's_area": {"ZBL": 7.0, "Kr–C": 11.6, "Molière": 30.5}, "nuclear_stopping": {"Sc on Fe": {"energy_in_the_laboratory_eV": 1805, "eV_Å²": {"r²SCAN": 878.0, "ZBL": 940.0}}, "Fe on Sc": {"energy_in_the_laboratory_eV": 2242, "eV_Å²": {"r²SCAN": 1090.0, "ZBL": 1170.0}}}}, {"energy_eV": 3000, "area_Å²": {"r²SCAN": 0.486, "LDA": 0.484, "PBE0": 0.486, "ωB97M-V": 0.486, "CCSD(T)": 0.486, "ZBL": 0.495, "Kr–C": 0.515, "Molière": 0.563}, "formulas'_errors_in_%_of_r²SCAN's_area": {"ZBL": 1.8, "Kr–C": 6.0, "Molière": 15.8}, "nuclear_stopping": {"Sc on Fe": {"energy_in_the_laboratory_eV": 5415, "eV_Å²": {"r²SCAN": 1300.0, "ZBL": 1320.0}}, "Fe on Sc": {"energy_in_the_laboratory_eV": 6727, "eV_Å²": {"r²SCAN": 1610.0, "ZBL": 1640.0}}}}]}, "electronic_states": {"about": "In r²SCAN. The screening is the energy as a share of the bare nuclei's repulsion. The spin is the excess of electrons with one spin over those with the other, or 2S. Where S² is well over S(S + 1), the determinant mixes several spin states, and its spin needn't be the true ground state's. Other methods' spins are given where their lowest configuration's differs. A dipole is positive if the second atom's end is. The next configuration's energy is over the lowest's, and is given only where one that was run lies within 1 eV. It has to differ in its numbers of σ, π, δ or φ electrons, or of doubly filled orbitals.", "values": [{"distance_Å": 0.2, "screening": 0.26, "electrons": "21 σ, 20 π, 6 δ", "spin": 3, "S²": 3.77, "highest_filled_level_eV": -4.37, "dipole_D": 1.54, "starts_tried": 17}, {"distance_Å": 0.25, "screening": 0.201, "electrons": "20 σ, 23 π, 4 δ", "spin": 1, "S²": 0.76, "highest_filled_level_eV": -3.33, "dipole_D": -2.73, "next_configuration_eV": 0.16, "starts_tried": 15}, {"distance_Å": 0.3, "screening": 0.155, "electrons": "20 σ, 23 π, 4 δ", "spin": 1, "S²": 0.77, "highest_filled_level_eV": -4.3, "dipole_D": -2.88, "next_configuration_eV": 0.9, "starts_tried": 11}, {"distance_Å": 0.35, "screening": 0.121, "electrons": "20 σ, 23 π, 4 δ", "spin": 1, "S²": 0.77, "highest_filled_level_eV": -3.97, "dipole_D": -3.0, "spin_in_other_methods": {"Hartree–Fock": 3}, "next_configuration_eV": 0.25, "starts_tried": 11}, {"distance_Å": 0.4, "screening": 0.0965, "electrons": "21 σ, 22 π, 4 δ", "spin": 3, "S²": 3.75, "highest_filled_level_eV": -4.09, "dipole_D": 0.87, "next_configuration_eV": 0.37, "starts_tried": 16}, {"distance_Å": 0.45, "screening": 0.0789, "electrons": "21 σ, 22 π, 4 δ", "spin": 3, "S²": 3.75, "highest_filled_level_eV": -4.2, "dipole_D": 1.33, "starts_tried": 16}, {"distance_Å": 0.5, "screening": 0.065, "electrons": "22 σ, 21 π, 4 δ", "spin": 1, "S²": 1.12, "highest_filled_level_eV": -3.52, "dipole_D": -2.11, "spin_in_other_methods": {"Hartree–Fock": 3}, "next_configuration_eV": 0.29, "starts_tried": 15}, {"distance_Å": 0.6, "screening": 0.0404, "electrons": "23 σ, 20 π, 4 δ", "spin": 1, "S²": 0.75, "highest_filled_level_eV": -3.09, "dipole_D": 0.85, "starts_tried": 7}, {"distance_Å": 0.7, "screening": 0.025, "electrons": "23 σ, 20 π, 4 δ", "spin": 1, "S²": 0.75, "highest_filled_level_eV": -3.28, "dipole_D": -0.21, "starts_tried": 6}, {"distance_Å": 0.8, "screening": 0.0158, "electrons": "23 σ, 20 π, 4 δ", "spin": 1, "S²": 0.75, "highest_filled_level_eV": -3.21, "dipole_D": -1.03, "starts_tried": 6}, {"distance_Å": 0.9, "screening": 0.0102, "electrons": "23 σ, 20 π, 4 δ", "spin": 1, "S²": 0.75, "highest_filled_level_eV": -3.18, "dipole_D": -2.04, "starts_tried": 6}, {"distance_Å": 1.0, "screening": 0.00654, "electrons": "23 σ, 20 π, 4 δ", "spin": 1, "S²": 0.75, "highest_filled_level_eV": -3.1, "dipole_D": -2.8, "starts_tried": 6}, {"distance_Å": 1.1, "screening": 0.00401, "electrons": "23 σ, 20 π, 4 δ", "spin": 1, "S²": 0.75, "highest_filled_level_eV": -3.04, "dipole_D": -3.34, "starts_tried": 6}, {"distance_Å": 1.2, "screening": 0.00226, "electrons": "23 σ, 20 π, 4 δ", "spin": 1, "S²": 0.75, "highest_filled_level_eV": -3.04, "dipole_D": -3.6, "starts_tried": 13}, {"distance_Å": 1.3, "screening": 0.00109, "electrons": "23 σ, 20 π, 4 δ", "spin": 1, "S²": 0.75, "highest_filled_level_eV": -3.12, "dipole_D": -3.55, "starts_tried": 14}, {"distance_Å": 1.4, "screening": 0.000372, "electrons": "23 σ, 20 π, 4 δ", "spin": 1, "S²": 0.75, "highest_filled_level_eV": -3.26, "dipole_D": -3.34, "starts_tried": 14}, {"distance_Å": 1.5, "screening": -2.39e-05, "electrons": "23 σ, 20 π, 4 δ", "spin": 1, "S²": 0.76, "highest_filled_level_eV": -3.17, "dipole_D": -3.15, "next_configuration_eV": 0.33, "starts_tried": 20}, {"distance_Å": 1.6, "screening": -0.000268, "electrons": "24 σ, 20 π, 3 δ", "spin": 1, "S²": 1.01, "highest_filled_level_eV": -3.71, "dipole_D": -1.9, "spin_in_other_methods": {"Hartree–Fock": 3}, "next_configuration_eV": 0.33, "starts_tried": 18}, {"distance_Å": 1.8, "screening": -0.000507, "electrons": "24 σ, 20 π, 3 δ", "spin": 1, "S²": 1.14, "highest_filled_level_eV": -3.62, "dipole_D": -2.27, "spin_in_other_methods": {"Hartree–Fock": 3, "MP2": 3}, "starts_tried": 15}]}, "convergence_with_the_basis": [{"distance_Å": 0.35, "r²SCAN_eV": {"double_zeta": 2752.3, "triple_zeta": 2712.3, "quadruple_zeta": 2710.6}, "triple_over_quadruple_in_%": 0.1}, {"distance_Å": 0.7, "r²SCAN_eV": {"double_zeta": 288.4, "triple_zeta": 280.8, "quadruple_zeta": 280.3}, "triple_over_quadruple_in_%": 0.2}, {"distance_Å": 1.1, "r²SCAN_eV": {"double_zeta": 30.36, "triple_zeta": 28.68, "quadruple_zeta": 28.58}, "triple_over_quadruple_in_%": 0.4}, {"distance_Å": 1.4, "r²SCAN_eV": {"double_zeta": 2.492, "triple_zeta": 2.088, "quadruple_zeta": 2.055}, "triple_over_quadruple_in_%": 1.6}], "against_VASP": {"about": "How close VASP's PAW files can come. These are other runs than those above: r²SCAN without spin and with Fermi smearing of 0.3 eV, for the pair and its atoms, so that both codes treat spin and occupations alike. The values are free energies. VASP had its PBE-made files, a cubic box of 11 Å and the stated cutoff. Its error is against PySCF with all electrons, and includes those of its frozen cores, its overlapping spheres, its cutoff and its box, and that of PySCF's basis. The box's reached 3.5% in tests with Cs, at 3 eV. VASP's error is given as a percentage only where the all-electron repulsion is over 3 eV. A null is a run that didn't converge or finish, as VASP's may not where its spheres overlap far.", "values": [{"distance_Å": 0.8, "all_electrons_eV": 152.8, "VASP_eV": {"Sc and Fe at 400 eV": 34.49, "Sc_sv and Fe_pv at 400 eV": 328.6, "Sc_sv_GW and Fe_sv_GW at 900 eV": 221.3}, "error_in_%": {"Sc and Fe at 400 eV": -77.4, "Sc_sv and Fe_pv at 400 eV": 115.1, "Sc_sv_GW and Fe_sv_GW at 900 eV": 44.9}}, {"distance_Å": 0.9, "all_electrons_eV": 86.36, "VASP_eV": {"Sc and Fe at 400 eV": 19.13, "Sc_sv and Fe_pv at 400 eV": 190.5, "Sc_sv_GW and Fe_sv_GW at 900 eV": 118.7}, "error_in_%": {"Sc and Fe at 400 eV": -77.8, "Sc_sv and Fe_pv at 400 eV": 120.6, "Sc_sv_GW and Fe_sv_GW at 900 eV": 37.5}}, {"distance_Å": 1.0, "all_electrons_eV": 48.62, "VASP_eV": {"Sc and Fe at 400 eV": 8.89, "Sc_sv and Fe_pv at 400 eV": 104.5, "Sc_sv_GW and Fe_sv_GW at 900 eV": 62.09}, "error_in_%": {"Sc and Fe at 400 eV": -81.7, "Sc_sv and Fe_pv at 400 eV": 114.9, "Sc_sv_GW and Fe_sv_GW at 900 eV": 27.7}}, {"distance_Å": 1.1, "all_electrons_eV": 25.85, "VASP_eV": {"Sc and Fe at 400 eV": 2.9, "Sc_sv and Fe_pv at 400 eV": 54.89, "Sc_sv_GW and Fe_sv_GW at 900 eV": 30.98}, "error_in_%": {"Sc and Fe at 400 eV": -88.8, "Sc_sv and Fe_pv at 400 eV": 112.3, "Sc_sv_GW and Fe_sv_GW at 900 eV": 19.8}}, {"distance_Å": 1.2, "all_electrons_eV": 11.94, "VASP_eV": {"Sc and Fe at 400 eV": -0.651, "Sc_sv and Fe_pv at 400 eV": 26.88, "Sc_sv_GW and Fe_sv_GW at 900 eV": 13.71}, "error_in_%": {"Sc and Fe at 400 eV": -105.5, "Sc_sv and Fe_pv at 400 eV": 125.2, "Sc_sv_GW and Fe_sv_GW at 900 eV": 14.9}}, {"distance_Å": 1.3, "all_electrons_eV": 3.73, "VASP_eV": {"Sc and Fe at 400 eV": -2.856, "Sc_sv and Fe_pv at 400 eV": 11.43, "Sc_sv_GW and Fe_sv_GW at 900 eV": 4.231}, "error_in_%": {"Sc and Fe at 400 eV": -176.6, "Sc_sv and Fe_pv at 400 eV": 206.6, "Sc_sv_GW and Fe_sv_GW at 900 eV": 13.5}}, {"distance_Å": 1.4, "all_electrons_eV": -0.817, "VASP_eV": {"Sc and Fe at 400 eV": -4.181, "Sc_sv and Fe_pv at 400 eV": 3.24, "Sc_sv_GW and Fe_sv_GW at 900 eV": -0.732}}, {"distance_Å": 1.5, "all_electrons_eV": -3.14, "VASP_eV": {"Sc and Fe at 400 eV": -4.879, "Sc_sv and Fe_pv at 400 eV": -0.912, "Sc_sv_GW and Fe_sv_GW at 900 eV": -3.149}}, {"distance_Å": 1.6, "all_electrons_eV": -4.21, "VASP_eV": {"Sc and Fe at 400 eV": -5.18, "Sc_sv and Fe_pv at 400 eV": -2.95, "Sc_sv_GW and Fe_sv_GW at 900 eV": -4.22}}, {"distance_Å": 1.8, "all_electrons_eV": -4.696, "VASP_eV": {"Sc and Fe at 400 eV": -5.123, "Sc_sv and Fe_pv at 400 eV": -4.301, "Sc_sv_GW and Fe_sv_GW at 900 eV": -4.686}}, {"distance_Å": 2.0, "all_electrons_eV": -4.337, "VASP_eV": {"Sc and Fe at 400 eV": -4.574, "Sc_sv and Fe_pv at 400 eV": -4.196, "Sc_sv_GW and Fe_sv_GW at 900 eV": -4.317}}]}, "notes_on_the_results": {"doubts": ["CCSD(T) isn't given at 1.8 Å, where it probably missed its lowest state.", "CCSD(T) isn't given at 1.4 Å, where its two bases seem to have ended in unlike determinants.", "At 1.5, 1.6, 1.8 Å a coupled-cluster amplitude is over 0.25, so one determinant describes the pair poorly, and MP2 and CCSD(T) are less sure there.", "At 1.1, 1.2, 1.3, 1.5, 1.6 Å MP2 is over 1.5 eV and over 10% from CCSD(T), so its second order isn't enough there."]}, "run_times": ["a free atom's levels in PySCF, in r²SCAN and then Hartree–Fock, to choose its frozen core, 2 runs (1 atoms): 9 to 15 s each on 16 vCPUs (AMD EPYC).", "all-electron runs of a free atom in PySCF: a search of its configurations in r²SCAN, and then LDA, PBE0, ωB97M-V, Hartree–Fock, MP2 and CCSD(T), 2 runs (1 atoms): 42 to 110 s each on 16 vCPUs (AMD EPYC, Intel Xeon).", "all-electron runs of the pair at each distance in PySCF: a search of its configurations in r²SCAN, and then LDA, PBE0, ωB97M-V, Hartree–Fock, MP2 and CCSD(T) (2 atoms): 4,552 s on 32 vCPUs (AMD EPYC).", "a search of the pair's configurations, in all-electron Hartree–Fock in PySCF (2 atoms): 1,531 s on 16 vCPUs (Intel Xeon).", "all-electron runs of a free atom in PySCF, from each high-spin filling of its s and d orbitals: r²SCAN, LDA, PBE0, ωB97M-V, Hartree–Fock, MP2 and CCSD(T), 2 runs (1 atoms): 57 to 98 s each on 16 vCPUs (AMD EPYC).", "all-electron r²SCAN single points without spin in PySCF, of the pair and its atoms (2 atoms): 151 s on 16 vCPUs (AMD EPYC)."]}